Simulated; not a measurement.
{"formula": "Sb2Se3", "space_group": "Pnma", "property": "point defect", "of": {"defect": "Ge on Sb's site", "site": ["Sb", "4c", 0.3552, 0.25, 0.9615]}, "method": {"name": "DD-RSH-CAM supercell at one k-point, with the atoms relaxed from where r²SCAN+rVV10 left them after a search in PBEsol, and corrected for its size, with r²SCAN+rVV10's changes of energy in a larger supercell of 120 atoms", "program": "VASP 6.6.1, with our DFT code for the band gap and the permittivities, and pydefect 0.10.1 for the correction", "known_error": "Seventeen donors' levels were 0.19 eV from measured ones on average, but the six deeper than 0.1 eV were 0.4 off and the worst 1.7; those tests had no larger supercell and no relaxation in the hybrid. This method failed a later check on impurities of many sorts, though it would have passed without the cases in Ge. It missed 6 of 24 measured levels, and we allowed at most a fifth. With each missed one put at a band edge, it was off by 19% of the gap on average, and a guess of mid-gap by 28%. That leaves out 82 more, which it hadn't settled or hadn't been run for. Of the 17 in hosts other than Ge it missed 3, and was off by 14%, against that guess's 25%."}, "notes": ["Only the nearest neighbours are listed, so longer bonds may be left out. An element's sites are numbered in the order in which the structure lists them.", "The remaining notes are on the crystal's structure and ground state.", "Without spin–orbit coupling, a narrow gap in r²SCAN+rVV10 of a compound of Sb, Te, Hg or Tl can be too wide as well as too narrow."], "values": {"host_band_gap_eV": 1.38, "stable_charges": [1, -1], "transition_levels": [{"charges": "+1/-1", "above_valence_band_eV": 0.56, "below_conduction_band_eV": 0.83}]}, "structure": {"cell": {"a": 12.011, "b": 3.989, "c": 11.603}, "sites": [["Sb", "4c", 0.0302, 0.25, 0.1709], ["Sb", "4c", 0.3552, 0.25, 0.9615], ["Se", "4c", 0.0531, 0.25, 0.6287], ["Se", "4c", 0.2104, 0.25, 0.306], ["Se", "4c", 0.3721, 0.25, 0.5542]], "relaxed_in": "r²SCAN+rVV10", "starting_structure": "a measured one from the Crystallography Open Database"}, "ground_state": {"method": "r²SCAN+rVV10", "program": "our DFT code", "energy_above_hull_meV_per_atom": 0, "magnetic_order": "none"}, "notes_on_the_results": {"notes": ["Charges from +1 to −1 were calculated, in a supercell of 60 atoms whose images lie 11.6 Å apart. There, at one mean-value k-point, away from Γ, VASP relaxed 40 defect structures with PBEsol, and then, with r²SCAN+rVV10, the best at each charge that the defect held. A relaxation stops, often at its first step in the second functional, once it is predicted to gain under 4 meV more in the first or 8 meV in the second, and that gain is counted. One that runs out of steps may have up to 50 meV left. The size correction (after Kumagai and Oba) uses a static permittivity of 13 to 111 by axis. Each of two sites of Sb had its own search through the charges. The numbers here are for the site Sb2, on which the defect costs least in r²SCAN+rVV10, to within 0.05 eV, at a charge of +1.", "VASP then relaxed the perfect cell and three of the defect's structures in DD-RSH-CAM, on the same lattice but without dispersion forces. The perfect cell's atoms moved by up to 0.07 Å, which gained 0.55 eV, and the defect's structures were given the same moves beforehand. The valence-band top is the perfect cell's highest level, moved by r²SCAN's step from its k-point to the true top. The gap of 1.38 eV is DD-RSH-CAM's by our DFT code on r²SCAN's structure, plus the 0.04 eV by which relaxing widened it at the cell's k-point. These values leave out spin–orbit coupling, which narrows the ground state's gap by 0.08 eV. DD-RSH-CAM's share of exact exchange falls from 100% at short range to 7% at long range, which is the inverse of the crystal's electronic permittivity, and is half way between at 0.4 Å.", "With r²SCAN+rVV10, VASP also relaxed the states that are stable or nearly so in a larger supercell, of 120 atoms whose images lie 16.7 Å apart, and corrected them likewise. That changed their energies by −0.04 eV at +1, −0.02 eV at 0 and +0.01 eV at −1. DD-RSH-CAM wasn't run in that cell, and its energies at those charges are given the same changes.", "As the Fermi level rises through the gap, the defect's charge goes from +1 to −1. (+1/−1) lies 0.56 eV above the valence-band top and 0.83 eV below the conduction-band bottom. It takes more than one electron at once (negative U), and there the charge 0 lies 0.23 eV higher.", "Counting from the valence-band top, the study from r²SCAN+rVV10's energies, in HSE06's gap of 1.4 eV, has (+1/−1) at 0.41 eV. That puts (+1/−1) 1.00 eV below HSE06's conduction-band bottom.", "At a charge of −1, it has 5 Se at 2.49 to 2.96 Å, where Sb had 5 Se at 2.54 to 2.95 Å. At a charge of +1, it has 4 Se at 2.31 to 2.40 Å, where Sb had 5 Se at 2.54 to 2.95 Å (of which 1 Se is now 3.65 Å away), and lies 1.0 Å off the site.", "The defect's own relaxation in DD-RSH-CAM gained 0.09 eV at +1, 0.01 eV at 0 and 0.01 eV at −1.", "The following capture's numbers are only for information, and aren't settled, since one of its two states isn't counted as stable. At a charge of 0 the defect can capture an electron from the conduction-band bottom, which frees 1.05 eV. The atoms then move, by 5.6 amu^½ Å in mass-weighted distance, and give 0.48 eV to phonons, so the emission peaks at 0.57 eV. Of that relaxation, 0.10 eV is the correction for the cell's size, mostly for the ions' polarisation beyond it. The motion and its forces are only those within the cell. By the forces that set off that motion, the phonons' mean energy is 18 meV, and so the Huang–Rhys factor is 27. That makes the band 0.22 eV wide at half its height in the cold, and 0.38 eV at 300 K. The two states' parabolas cross 0.17 eV up, which is the classical barrier to capture without light. Any error in DD-RSH-CAM's gap passes into these energies. This capture is at the level (0/−1), 0.33 eV above the valence-band top and 1.05 eV below the conduction-band bottom. That isn't among the levels above, since the state at a charge of 0 misses being stable by 0.23 eV where it comes nearest. In that state, with one unpaired electron and 54% of the atoms' spin on one Ge and two Se, it has 5 Se at 2.39 to 2.83 Å, where Sb had 5 Se at 2.54 to 2.95 Å, and lies 0.4 Å off the site.", "The levels on the other site are only for information, and are from r²SCAN+rVV10's energies in the first supercell, counted from HSE06's valence-band top. On Sb1 it costs 0.03 eV less in mid-gap, and has (+1/−1) at 0.20 eV.", "The functionals r²SCAN+rVV10, HSE06 and DD-RSH-CAM agree that this defect can turn positive (a donor level) or negative (an acceptor level), and that it is stable at a charge of +1 and −1. A level counts here however deep it is, and needn't dope the crystal. The one level that can be compared is (+1/−1): r²SCAN+rVV10, HSE06 and DD-RSH-CAM put it 29%, 36% and 41% of the way up their gaps, and differ by 12% of the gap. These results aren't independent: each hybrid starts from r²SCAN+rVV10's structures and spins and tries no other charge, and r²SCAN+rVV10 takes HSE06's band edges.", "Across a series of dopants on Sb's site in this crystal, r²SCAN+rVV10, HSE06 and DD-RSH-CAM mostly agree on the trend of the levels that all three give as values. Among 8 dopants, 13 pairs of those levels have the same charges and lie at least 5% of the gap apart in some functional, and all three put 12 of these pairs in the same order. That leaves out any level that one of them doesn't settle, on which they may agree less. On whether a dopant can turn positive, negative, both or neither anywhere in the gap, they agree for 10 of the 10 whose stable charges all three give."]}, "run_times": {"this_property": ["Our DFT code, r²SCAN DFPT permittivity and Born charges with their ground state (20 atoms, 40 k-points, 240-point k-mesh for the density and further k-points of its own for the field's response): 6.2 min on 16 vCPUs (AMD EPYC).", "Our DFT code, RPA@r²SCAN dielectric matrix at one q-point with its ground state (20 atoms, 2 k-points, 2,319 empty bands, 100 eV screening cutoff): 1.7 min on 16 vCPUs (AMD EPYC).", "Our DFT code, DD-RSH-CAM single point (20 atoms, 32 k-points): 3.4 min on 32 vCPUs (AMD EPYC).", "Our DFT code, DD-RSH-CAM's screened stand-in single point with band energies (20 atoms, 32 k-points, bands at 4 k-points): 4.3 min on 32 vCPUs (AMD EPYC).", "Our DFT code, r²SCAN single point (20 atoms, 20 k-points): 16 s on 4 vCPUs (AMD EPYC).", "Our DFT code, r²SCAN single point (20 atoms, 84 k-points): 13 s on 16 vCPUs (AMD EPYC).", "Our DFT code, r²SCAN single point with band energies, 3 runs (20 atoms, 20 k-points): from 10 s (bands at 41 k-points) to 18 s (bands at 59 k-points) on 16 vCPUs (AMD EPYC), summing to 44 s.", "Our DFT code, r²SCAN single point with band energies (20 atoms, 32 k-points, bands at 4 k-points): 24 s on 4 vCPUs (AMD EPYC).", "Our DFT code, HSE06 single point with band energies (20 atoms, 32 k-points, bands at 4 k-points): 4.3 min on 32 vCPUs (AMD EPYC).", "Our DFT code, r²SCAN DFPT Γ-point phonons, permittivity and Born charges with their ground state (20 atoms, 40 k-points, 240-point k-mesh for the density and further k-points of its own for the field's response): 8.1 min on 16 vCPUs (AMD EPYC).", "Our DFT code, r²SCAN DFPT Γ-point phonons with their ground state (20 atoms, 162 k-points): 3.9 min on 16 vCPUs (AMD EPYC).", "pydefect, finite-size charge corrections, 43 runs: 2 to 3 s each on 4 vCPUs, summing to 1.8 min.", "Its runs, timed or not, include those on the perfect crystal, and the semilocal search for the defect's structures."]}}